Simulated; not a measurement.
{"formula": "Ca2FeAlPO3", "space_group": "P4/nmm", "property": "phonon-limited electrical resistivity", "method": {"name": "An attempt at harmonic phonons and their coupling to each spin's electrons by linear response in PBEsol, without spin–orbit coupling", "program": "dft", "known_error": "It leaves out magnons and disorder of the spins, and in our tests it gave 0.24 to 0.79 times the measured resistivities of seven magnets that are ordered at 300 K, and Fe's current a polarisation of 21%, against 77% measured in a film (arXiv:2412.20531)."}, "notes": ["It's in PBEsol since we don't run r²SCAN's linear response on magnets.", "The remaining notes are on the crystal's structure and ground state.", "In square sheets of Fe in tetrahedra, r²SCAN gives moments that are too large, and often a gap. Real crystals with such sheets are mostly metals, with smaller moments or, as in FeSe and LiFeAs, no magnetic order.", "r²SCAN can give a metal moments that are too large, or that the real one lacks, and can choose the wrong order."], "caution": "The crystal's structure or ground state is in some doubt; see the notes after the results.", "values": {"resistivity_300K_microohm_cm": null}, "structure": {"origin_choice": 2, "cell": {"a": 3.694, "c": 15.001}, "sites": [["Ca", "2c", 0.25, 0.25, 0.1929], ["Ca", "2c", 0.25, 0.25, 0.4169], ["Fe", "2a", 0.75, 0.25, 0], ["Al", "2c", 0.25, 0.25, 0.6869], ["P", "2c", 0.25, 0.25, 0.9121], ["O", "2c", 0.25, 0.25, 0.5673], ["O", "4f", 0.75, 0.25, 0.2918]], "relaxed_in": "r²SCAN", "starting_structure": "a calculated one from the Materials Cloud three-dimensional crystals database, as copied in the data set Massive Atomic Diversity"}, "ground_state": {"method": "r²SCAN", "program": "dft", "energy_above_hull_meV_per_atom": 0, "magnetic_order": "antiferromagnetic"}, "notes_on_the_results": {"notes": ["No value is given. PBEsol loses its moments, so the response would be of another state than the ground state's. Either state may be the real one.", "The remaining notes are on the crystal's structure and ground state.", "In its magnetic order, a distortion strains the crystal by up to 0.3%, which is averaged out in the structure that is given."]}, "run_times": {"this_property": ["PBEsol single point (32 atoms, 25 k-points, spin-polarised): 22 s on 4 vCPUs (Intel Xeon).", "PBEsol single point, 2 runs (32 atoms, 256 k-points): 15 s and 44 s (spin-polarised) on 16 vCPUs (Intel Xeon).", "PBEsol relaxation, 2 runs (32 atoms): 19 s (100 k-points, 5 steps) and 20 s (96 k-points, spin-polarised, 8 steps) on 16 vCPUs (AMD EPYC).", "Together these used 28 vCPU-minutes."]}}